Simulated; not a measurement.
{"formula": "Na4Zr2TiO4(CO3)4", "space_group": "C2/c", "property": "relaxed structure and formation energy", "method": {"name": "r²SCAN", "program": "dft", "known_error": "On oxides and halides in our tests, it missed measured formation enthalpies by 0.07 eV per atom and volumes by 1% on average. Its competing phases and elements may have used any of our builds. Put on one zero, their energies agreed within 0.13 meV per atom in nine of ten, but about one magnetic run in fifty ended in another state."}, "notes": ["The hull is built from a list of measured and predicted phases of these elements, in the same method. Most of those were relaxed by a learned potential and then loosely by DFT, which in a few left the potential's cell as it was.", "In our tests the cohesive energies of 22 transition metals missed by 0.4 eV per atom on average, and a compound carries its elements' errors in proportion.", "A label such as Na1 counts that element's sites, in the structure's order.", "Our list of phases has no other structure of this formula, so none was compared.", "In a wide-gap oxide of Ti, V, Nb, Ta, Mo or W, the gap in r²SCAN is typically 0 to 15% below the measured edge of absorption, by our tests."], "values": {"formation_energy_eV_per_atom": -2.388, "energy_above_hull_meV_per_atom": 0, "cohesive_energy_eV_per_atom": 5.95, "band_gap_eV": 3.74, "gap_is_direct": false, "least_direct_gap_eV": 3.79, "density_g_per_cm3": 3.46, "volume_Å3_per_atom": 11.12, "magnetic_order": "none", "dimensions_of_bonding": 3, "is_polar": false, "nearest_neighbours_Å": {"C–O": 1.24, "Ti–O": 1.89, "Zr–O": 2.13, "Na–O": 2.25}, "neighbours": {"Na1": "8 O at 2.25 to 2.85 Å", "Na2": "6 O at 2.29 to 2.58 Å [1 more O at 3.00 Å]", "Zr": "8 O at 2.13 to 2.43 Å", "Ti": "6 O (2 at 1.89, 2 at 1.92 and 2 at 2.06 Å) [TiO₆ octahedron, angles 84 to 98°]", "C1 and C2": "3 O at 1.24 to 1.31 Å", "O1": "1 C at 1.31 Å, 2 Zr at 2.27 and 2.43 Å and 1 Na at 2.71 Å", "O2": "1 C at 1.30 Å, 1 Ti at 2.06 Å (C–O–Ti 125°) and 2 Na at 2.44 and 2.58 Å", "O3 and O6": "1 C at 1.24 to 1.25 Å and 3 Na at 2.25 to 2.76 Å", "O4": "1 Ti at 1.92 Å, 2 Zr at 2.13 and 2.17 Å and 1 Na at 2.85 Å", "O5": "1 Ti at 1.89 Å and 2 Zr at 2.13 and 2.17 Å", "O7 and O8": "1 C at 1.30 to 1.31 Å, 1 Zr at 2.17 to 2.24 Å and 2 Na at 2.35 to 2.46 Å"}, "shortest_distances_of_other_pairs_Å": {"Zr–C": 2.7, "Na–C": 2.77, "Zr–Ti": 3.14, "Na–Na": 3.16, "Na–Zr": 3.46, "Zr–Zr": 3.52, "Na–Ti": 3.65}, "lowest_mixture_of_other_formulas": [{"formula": "Na2C2O5", "space_group": "P-1", "share_of_atoms": 0.667, "formation_energy_eV_per_atom": -1.72, "structure_is_from": "our own calculations"}, {"formula": "ZrO2", "space_group": "P2_1/c", "share_of_atoms": 0.222, "formation_energy_eV_per_atom": -3.742, "structure_is_from": "the Materials Project"}, {"formula": "TiO2", "space_group": "I4_1/amd", "share_of_atoms": 0.111, "formation_energy_eV_per_atom": -3.326, "structure_is_from": "the Materials Project"}], "energy_above_that_mixture_meV_per_atom": -40}, "measured": ["Measured at an unlisted temperature: a = 10.196 Å, b = 6.616 Å, c = 17.958 Å and β = 94.14° (McDonald, The Canadian Mineralogist 34, 811, 1996; COD 9004428). The relaxed volume is 0.6% smaller. In the measured cell, the relaxed fractional coordinates put every atom within 0.13 Å of its measured place.", "Measured: density 3.36 g/cm³ (sabinaite).", "Measured: volume 11.19 Å³/atom (diffraction)."], "structure": {"cell": {"a": 10.206, "b": 6.632, "c": 17.799, "beta": 94.19}, "sites": [["Na", "8f", 0.0987, 0.0459, 0.0816], ["Na", "8f", 0.1285, 0.4266, 0.5675], ["Zr", "8f", 0.1919, 0.2949, 0.2481], ["Ti", "4e", 0, 0.79, 0.25], ["C", "8f", 0.0954, 0.3228, 0.385], ["C", "8f", 0.1505, 0.1611, 0.9002], ["O", "8f", 0.0209, 0.2906, 0.3229], ["O", "8f", 0.0383, 0.2108, 0.8655], ["O", "8f", 0.0497, 0.3481, 0.4471], ["O", "8f", 0.1355, -0.0134, 0.2401], ["O", "8f", 0.1364, 0.3968, 0.7361], ["O", "8f", 0.1548, 0.073, 0.9622], ["O", "8f", 0.2204, 0.3208, 0.3739], ["O", "8f", 0.2407, 0.2989, 0.1316]], "relaxed_in": "r²SCAN", "before_relaxation": {"source": "a measured one from the Crystallography Open Database", "space_group": "C2/c", "cell": {"a": 10.196, "b": 6.616, "c": 17.958, "beta": 94.14}, "sites": [["Na", "8f", 0.1029, 0.0593, 0.0816], ["Na", "8f", 0.1279, 0.4126, 0.5665], ["Zr", "8f", 0.1916, 0.3123, 0.2478], ["Ti", "4e", 0, 0.8079, 0.25], ["C", "8f", 0.0942, 0.3353, 0.3834], ["C", "8f", 0.1499, 0.1488, 0.8996], ["O", "8f", 0.0195, 0.3091, 0.3215], ["O", "8f", 0.0374, 0.1927, 0.8643], ["O", "8f", 0.0488, 0.3568, 0.445], ["O", "8f", 0.136, 0.0034, 0.24], ["O", "8f", 0.1362, 0.3793, 0.737], ["O", "8f", 0.1547, 0.0694, 0.9624], ["O", "8f", 0.2195, 0.3316, 0.3723], ["O", "8f", 0.2407, 0.3159, 0.1327]]}}, "notes_on_the_results": {"notes": ["DFT reaches this structure both by itself and after a learned potential has taken the relaxation's first steps. No distortion of lower symmetry was looked for, except any that an order of spins or orbitals brings, so the crystal may be unstable against one.", "Through its 8 O, Na1 shares a face with 1 Zr, edges with 3 Na, 1 Zr, 1 Ti and 2 C, and corners with 3 Na, 1 Zr and 3 C. Through its 6 O, Na2 shares edges with 3 Na and 1 C, and corners with 3 Na (Na–O–Na 117 to 131°), 2 Zr, 1 Ti and 4 C. Through its 8 O, Zr shares a face with 1 Na, edges with 1 Na, 3 Zr, 1 Ti and 1 C, and corners with 3 Na, 2 Ti and 2 C. Through its 6 O, Ti shares edges with 2 Na and 2 Zr, and corners with 2 Na, 4 Zr and 2 C. Through its 3 O, C1 shares edges with 1 Na and 1 Zr, and corners with 4 Na and 1 Zr. Through its 3 O, C2 shares edges with 2 Na, and corners with 3 Na, 1 Zr and 1 Ti.", "The formation energy is relative to bcc Na, ω-Zr (lower in r²SCAN than its usual form), ω-Ti (lower in r²SCAN than its usual form), graphite and O₂ molecules.", "The TiO₂ in the mixture lies 14 meV per atom below its usual form, which is in space group P4_2/mnm (COD 9001681).", "The relaxed crystal is itself among the listed phases, one from the Materials Project, and the Materials Project or the COD lists a sample in its space group.", "No moments survive from a start with parallel spins.", "The band gap is indirect, from a point near k = (0, 0.21, 0) to the zone-boundary point k = (0.5, 0.5, 0). The least direct gap lies at the zone-boundary point k = (0.5, 0.5, 0). Here k is in the reciprocal axes of the conventional cell."]}, "run_times": {"relaxation_and_ground_state": ["The learned potential PET-MAD, first guess at the structure, which DFT may not use (54 atoms): 17 s on 4 vCPUs (Intel Xeon).", "r²SCAN single point, 3 runs (54 atoms): from 10 s (16 k-points, spin-polarised) to 17 s (72 k-points) on 16 vCPUs (AMD EPYC), summing to 43 s.", "r²SCAN relaxation, 2 runs (54 atoms): 14 s (12 k-points, 5 steps) and 18 s (16 k-points, 7 steps) on 16 vCPUs (AMD EPYC).", "r²SCAN single point with band energies, 3 runs (54 atoms, 16 k-points): from 13 s (bands at 15 k-points) to 25 s (bands at 50 k-points) on 16 vCPUs (AMD EPYC), summing to 60 s.", "Together these used 37 vCPU-minutes."]}}